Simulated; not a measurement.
{"formula": "Sm2SCl4", "space_group": "C2/c", "property": "vacancy", "of": {"defect": "Cl vacancy", "site": ["Cl", "8f", 0.0885, 0.3952, 0.4245], "charge": 0}, "method": {"name": "r²SCAN supercell, relaxed in a fixed cell", "program": "our DFT code", "known_error": "In 25 pure metals the vacancy's energy was 0.3 eV from the measured one on average and up to 1.1 eV off, and five vacancies other than O's in compounds with a gap were 0.2 to 1.1 eV too low; no alloy or metallic compound was checked, and of magnetic compounds only two oxides, whose O vacancies were 0.3 and 0.9 eV too high."}, "notes": ["It is in a supercell of 84 atoms that repeats every 13.6 Å.", "The 4f electrons of Sm are held in the core, so a vacancy's electrons or holes can't change their number here. If they do in the real crystal, the vacancy takes less energy.", "In the compound the chemical potential of Cl is at most its element's, and wherever it is lower, the vacancy costs less by as much.", "Only the neutral defect was calculated, though in a crystal with a gap a charged one may cost less.", "An element's sites are numbered in the order in which the structure lists them.", "The remaining notes are on the crystal's structure and ground state.", "Sm is calculated as trivalent, with its 4f electrons held in the core, so their moment and levels are left out. Its PAW file is pslibrary's, regenerated with an added f projector that was set by agreement with VASP.", "Sm's empty 4f level may really lie below the conduction band, and narrow the gap.", "The gap in r²SCAN is usually too narrow, unless a real 4f level lies inside it."], "values": {"formation_energy_with_its_atom_put_in_its_element_eV": 4.34, "the_same_with_no_atom_moved_eV": 4.43, "element_as": "Cl₂ molecules", "change_of_net_moment_without_4f_moments_muB": 1.0}, "structure": {"cell": {"a": 15.259, "b": 6.429, "c": 7.032, "beta": 98.06}, "sites": [["Sm", "8f", 0.1073, 0.2072, 0.0778], ["S", "4e", 0, 0.9347, 0.25], ["Cl", "8f", 0.0885, 0.3952, 0.4245], ["Cl", "8f", 0.2202, 0.0804, 0.8198]], "relaxed_in": "r²SCAN", "starting_structure": "a measured one from the Crystallography Open Database"}, "ground_state": {"method": "r²SCAN", "program": "our DFT code", "energy_above_hull_meV_per_atom": 2, "magnetic_order_without_4f_moments": "none"}, "notes_on_the_results": {"notes": ["Of the sites that DFT relaxed, the cheapest is Cl1.", "Relaxing moves the nearest atoms: 3 Sm by between 0.07 Å inwards and 0.07 Å outwards; 1 Cl by 0.18 Å inwards.", "The crystal's gap in r²SCAN is 3.91 eV, and the vacancy leaves 1.0 electrons in it, about 3.0 eV above the valence band. Its empty levels lie down to about 0.1 eV under the conduction band.", "A learned potential (PET-OMat) gave DFT its first guesses, and found no other low minimum by pushing the atoms around this vacancy. Also relaxed: Cl2, 0.09 eV higher (its largest move is Cl's 0.18 Å and its highest filled level lies about 3.1 eV above the valence band)."]}, "run_times": {"this_property": ["The learned potential PET-OMat, relaxations of a supercell with a vacancy (83 atoms, 2 defect positions): 74 s on 16 vCPUs (AMD EPYC).", "Our DFT code, r²SCAN relaxation in a fixed cell, 5 runs (4 k-points): from 22 s (84 atoms, 4 steps) to 1.9 min (83 atoms, spin-polarised, 5 steps) on 16 vCPUs (AMD EPYC), summing to 4.8 min.", "Our DFT code, r²SCAN single point, 8 runs (83 atoms, spin-polarised): from 36 s (4 k-points) to 81 s (2×2×2 k-mesh) on 16 vCPUs (AMD EPYC), summing to 6.6 min.", "Our DFT code, r²SCAN single point, 2 runs (14 atoms): 11 s (24 k-points) and 15 s (48 k-points) on 4 vCPUs (AMD EPYC).", "Together these used 3.4 vCPU-hours.", "Its runs, timed or not, include those on the perfect crystal, but not any shared ones behind its element's energy."]}}